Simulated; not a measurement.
{"property": "capture of carriers at a defect's level", "host": "β-Si₃N₄", "formula": "Si3N4", "space_group": "P6_3/m", "defect": "C on a site of N next to C on a site of N", "symbol": "C_N–C_N", "level": "(-1/-2)", "lies_on": "site 2 of N's 2 kinds (3 Si at a mean 1.74 Å in the crystal) and site 2 of N's 2 kinds (3 Si at a mean 1.74 Å in the crystal)", "series": ["Capture at the levels of C_N–C_N in β-Si₃N₄", "Capture at the (-1/-2) level of C_N in β-Si₃N₄, alone and with a neighbouring defect"], "method": "Every value is calculated by DFT, and not measured, in our plane-wave PAW DFT code. Each is under its method's name: the screened hybrid HSE06; DD-r²SCAN, which is r²SCAN with a share of 1/ε∞ = 0.248 of unscreened exact exchange; the middle-range hybrid HISS; or plain r²SCAN, whose gap is too narrow. The cell has 168 sites, on r²SCAN's lattice, with one mean-value k-point and smooth cutoffs centred on 480 eV (HSE06 and HISS) and 510 eV (DD-r²SCAN and r²SCAN). Each charge's start came from a search of many sites, shapes and spins in r²SCAN and HSE06, on an earlier build. HSE06 relaxed those starts. To find two states that a downhill path joins, one charge's structure is then given the other charge and relaxed. Each method relaxed both states at those spins, and followed each along the line through the minima, with closed shells kept unpolarised. Lower electronic states were searched for at both minima's structures, and not at the other points. The points take a looser SCF tolerance than the default, which moved a test's energy by under 0.2 meV. Where the carrier leaves its orbital on the defect, the difference of the two curves is extended as a straight line. Levels have Kumagai and Oba's correction (Phys. Rev. B 89, 195205), and count from that method's own band edges. The ions beyond the cell are added, as a second vibration that a point charge displaces, to the relaxation energies, Huang–Rhys factors, light, barriers and cross-sections. Cross-sections follow Alkauskas, Yan and Van de Walle (Phys. Rev. B 90, 075202), on each method's anharmonic curves. All take HSE06's electron–phonon coupling with the bands within 26 meV of the edge, uncorrected for the cell's charge, and a point charge's Sommerfeld factor at HSE06's harmonic mean mass. That analysis is by our own code. There is no spin–orbit coupling, dispersion term, vibrational entropy or narrowing of the gap by vibrations.", "lab_check": {"result": "This kind missed most of the marks that were set before it was compared with measurements. Only its levels passed. The figures are HSE06's, mostly for Si, Ge and GaN, and no gate oxide or silicon nitride was checked.", "levels": "Passed in HSE06 and DD-r²SCAN, and missed in the other two. 55 of 57 were found, and missed by 0.13 eV on average (10% of the gap), and by up to 0.67. DD-r²SCAN's missed by 0.13, HISS's by 0.18 and r²SCAN's by 0.28. Differences within a host missed by 0.14 eV, which is 90% of their mean size, though those over 0.2 eV had the right sign in 93% of pairs. The only three in oxides (Ga₂O₃ and ZnO) were all about 0.4 eV too shallow (34 to 71% of their depth). HSE06's gaps of GaN and AlN are 8% too narrow, and the other hybrids' 5 to 16% too wide. Oxides' gaps may be further off.", "relaxation_energies": "Missed. 20 were too large by 0.17 eV on average (53% of the measured mean), as an offset and not a factor, and the other hybrids' were larger still. In GaN about 0.07 eV of that comes from how the measured ones are defined. Changes within a host were good to 28%, and those over 0.1 eV had the right sign in 96% of pairs. Ten phonon energies were 37% too low, largely as they leave out the ions beyond the cell.", "light": "Missed. All 16 energies were too low, by 0.45 eV on average (17%; DD-r²SCAN's missed by 12% and HISS's by 11%) and by up to 1.3 in ZnO, though changes over 0.2 eV within a host all had the right sign. Ten widths in GaN were within 11% on average, but their order was unreliable.", "cross_sections": "Missed badly. 30 of 44 got a value. The 16 that release under three times their relaxation energy were off by a median factor of 10, and by up to 10⁵. The other 14 were off by a median factor of about 6,000, and by up to 10¹⁰ or more, nearly all too low, as were all 7 at attractive centres.", "barriers": "Missed. The cross-sections' own had a value for only 11, which missed by 0.02 eV on average, or as much as their size. Of the 16 classical barriers on the curves, 8 were under 0.1 eV, and the rest were 0.12 to 2.3 eV. So a high barrier or a small cross-section here doesn't show that the real capture is slow."}, "known_error": "A random sample, of 69 levels of 25 defects, was repeated in HSE06 in a cell about twice as large, at one k-point. In gaps over 2 eV the levels moved by 0.3% of the gap on average, the relaxation energies by 1.5% of their mean and the barriers by 5% of theirs. In narrower gaps those were 1.3%, 7% and 27%, the last mostly in a few cases. Cross-sections typically moved under twofold, but at worst by over 10⁵ (in Ge). By the later, fuller set of those repeats, about one in nine distances between the minima, and one in seven Huang–Rhys factors, moved by 10% or more. Searching 26 crossings in all coordinates changed their barriers by about 20% of their mean, and lowered 5 by over 0.1 eV. In a small cell, VASP's HSE06 repeated 172 sums of the two relaxation energies to 0.3% of their mean in the wider gaps, and to 0.5% in the narrower. In one more it ended in another electronic state, and was 55% higher. A barrier that rests on an extended curve is rough. Searching 61 defects again, with three times the random moves, found a lower state at 7 of their 183 stable charges (4%).", "definitions": "Q is the mass-weighted distance along the straight line from the higher charge's minimum (x = 0) to the lower's (x = 1). A charge's relaxation energy is its energy at the other's structure above its own minimum. Its phonon energy is from the cell's curvature along Q about that minimum, and its Huang–Rhys factor counts the phonons in its relaxation. A barrier on the curves is the least classical energy at which the two states meet, with the carrier at its band's edge. Tunnelling or a crossing off the line can make a real activation energy far lower, and a repulsive centre's field adds to it. Marcus's is (released − λ)²/4λ, for the mean relaxation energy λ, where the two are within twofold. A capture is inverted if it releases more than the final charge's relaxation energy. Light's energies are vertical ones, between the level and that band's edge. They're given where they lie in the gap and both charges keep the carrier on the defect, and don't show that it glows. A width is at half height, for a Gaussian. It takes one vibration along the line for all those in the cell, and so is narrower than they would give wherever soft and stiff ones both take part. A cross-section is for direct capture by many phonons alone, into one final structure, and is the coefficient over √(3kT/m), with the density-of-states mass. It leaves out capture through excited or hydrogen-like states, other vibrations, Auger capture and light, so a real one can be far larger. The carrier is taken to be in its band, though many oxides trap holes by themselves. A host's atom between the sites, with an empty site beside it, has sometimes just swung aside by about 1 Å, with its bonds whole. A small v is a vacancy.", "notes_with_values_in_HSE06_unless_they_name_another_method": ["Some of these results are doubtful; see the notes after them."], "band_gap_eV": {"HSE06": 5.77, "DD-r²SCAN": 6.95, "HISS": 6.62, "r²SCAN": 4.99}, "level_above_valence_band_eV": {"HSE06": 2.8, "DD-r²SCAN": 3.36, "HISS": 3.28, "r²SCAN": 2.27}, "distance_between_the_minima_u½Å": {"HSE06": 1.22, "DD-r²SCAN": 1.16, "HISS": 1.11, "r²SCAN": 1.14}, "longest_move_of_an_atom_Å": {"HSE06": 0.15, "DD-r²SCAN": 0.15, "HISS": 0.14, "r²SCAN": 0.13}, "part_of_each_relaxation_energy_from_ions_beyond_the_cell_eV": 0.21, "states": [{"charge": -1, "net_spin_μB": 1, "structure_in_HSE06": "One C lies on a 3-fold site of N, with 3 Si at 1.78 Å. One C lies on a 3-fold site of N, with 3 Si at 1.78 Å. Those two atoms are 2.99 Å apart.", "relaxation_energy_eV": {"HSE06": 0.66, "DD-r²SCAN": 0.7, "HISS": 0.73, "r²SCAN": 0.62}, "phonon_energy_meV": {"HSE06": 52, "DD-r²SCAN": 57, "HISS": 61, "r²SCAN": 52}, "Huang_Rhys_factor": {"HSE06": 10.0, "DD-r²SCAN": 10.0, "HISS": 10.0, "r²SCAN": 9.4}}, {"charge": -2, "net_spin_μB": 0, "structure_in_HSE06": "One C lies on a 3-fold site of N, with 3 Si at 1.73 to 1.75 Å. One C lies on a 3-fold site of N, with 3 Si at 1.73 to 1.75 Å. Those two atoms are 3.27 Å apart.", "relaxation_energy_eV": {"HSE06": 0.7, "DD-r²SCAN": 0.76, "HISS": 0.8, "r²SCAN": 0.66}, "phonon_energy_meV": {"HSE06": 52, "DD-r²SCAN": 59, "HISS": 64, "r²SCAN": 53}, "Huang_Rhys_factor": {"HSE06": 11.0, "DD-r²SCAN": 11.0, "HISS": 11.0, "r²SCAN": 10.0}}], "electron_capture": {"reaction": "C_N–C_N(-1) + e⁻ → C_N–C_N(-2)", "centre": "repulsive", "energy_released_eV": {"HSE06": 2.97, "DD-r²SCAN": 3.59, "HISS": 3.34, "r²SCAN": 2.72}, "barrier_on_the_curves_eV": {"DD-r²SCAN": "over 2.5"}, "Marcus's_barrier_eV": {"HSE06": 1.91, "DD-r²SCAN": "over 2.5", "HISS": 2.17, "r²SCAN": 1.71}, "emitted_light_eV": {"HSE06": 2.26, "DD-r²SCAN": 2.83, "HISS": 2.54, "r²SCAN": 2.07}, "its_width_at_0_K_eV": {"HSE06": 0.55, "DD-r²SCAN": 0.58, "HISS": 0.6, "r²SCAN": 0.54}, "absorbed_light_that_frees_the_carrier_eV": {"HSE06": 3.63, "DD-r²SCAN": 4.29, "HISS": 4.07, "r²SCAN": 3.34}, "doubts_on_the_cross_section": "In HSE06 the capture releases over three times its relaxation energy, where one vibration gives far too little, and other routes usually take over.", "direct_multiphonon_cross_section_at_300_K_cm²": {"HSE06": "under 1e-24", "DD-r²SCAN": "under 1e-24", "HISS": "under 1e-24", "r²SCAN": "under 1e-24"}, "in_HSE06": {"coupling_eV_per_u½Å": 0.011, "coupling_taken_at": "C_N–C_N(-2)", "Sommerfeld_factor_at_300_K": 0.0019}}, "hole_capture": {"reaction": "C_N–C_N(-2) + h⁺ → C_N–C_N(-1)", "centre": "attractive", "energy_released_eV": {"HSE06": 2.8, "DD-r²SCAN": 3.36, "HISS": 3.28, "r²SCAN": 2.27}, "barrier_rests_on_an_extended_curve_in": "HSE06, DD-r²SCAN, HISS and r²SCAN", "barrier_on_the_curves_eV": {"DD-r²SCAN": "over 2.5", "HISS": "over 2.5"}, "Marcus's_barrier_eV": {"HSE06": 1.64, "DD-r²SCAN": 2.37, "HISS": 2.07, "r²SCAN": 1.05}, "emitted_light_eV": {"HSE06": 2.14, "DD-r²SCAN": 2.66, "HISS": 2.55, "r²SCAN": 1.65}, "its_width_at_0_K_eV": {"HSE06": 0.52, "DD-r²SCAN": 0.53, "HISS": 0.53, "r²SCAN": 0.51}, "absorbed_light_that_frees_the_carrier_eV": {"HSE06": 3.5, "DD-r²SCAN": 4.12, "HISS": 4.08, "r²SCAN": 2.92}, "doubts_on_the_cross_section": "In HSE06 the capture releases over three times its relaxation energy, where one vibration gives far too little, and other routes usually take over. An attractive centre often captures much faster through its hydrogen-like states.", "direct_multiphonon_cross_section_at_300_K_cm²": {"HSE06": 1.5e-22, "DD-r²SCAN": "under 1e-24", "HISS": "under 1e-24", "r²SCAN": 1.4e-19}, "in_HSE06": {"coupling_eV_per_u½Å": 0.051, "coupling_taken_at": "C_N–C_N(-1)", "Sommerfeld_factor_at_300_K": 41.0, "coefficient_at_300_K_cm³_per_s": 1.8e-15, "cross_section_cm²": {"150 K": 1.2e-22, "450 K": 4e-22}, "its_activation_energy_near_300_K_eV": 0.04}}, "agreement_between_methods": {"the_level_lies": {"in the gap's lower half": "HSE06, DD-r²SCAN, HISS and r²SCAN"}, "the_lower_barrier_on_the_curves_is": {"the electron's": "HSE06 and HISS", "neither, within 0.05 eV or both too high": "DD-r²SCAN", "the hole's": "r²SCAN"}, "the_electron's_capture_is": {"inverted": "HSE06, DD-r²SCAN, HISS and r²SCAN"}, "the_hole's_capture_is": {"inverted": "HSE06, DD-r²SCAN, HISS and r²SCAN"}, "range_of_λ_among_the_hybrids_as_percent_of_its_mean": 11}, "atoms_in_HSE06": {"orbital_that_takes_the_carrier": "By Löwdin's projections at x = 0.5 and one k-point, which can make like atoms differ, it has 37% on C1 (mostly p) and 37% on C2 (mostly p), and 2% on the half of the atoms that is furthest from the defect.", "bonds_and_near_distances_that_change_most_Å_from_-1_to_-2": ["C1–C2 2.99 → 3.27", "Si6–C1 1.785 → 1.735", "Si5–C2 1.784 → 1.735", "Si4–C1 1.778 → 1.733", "Si3–C2 1.777 → 1.734", "Si2–C1 1.776 → 1.747", "Si1–C2 1.775 → 1.747"], "columns": "atom | place at x = 0, in Å from the defect's middle | move to x = 1, in Å | moments at x = 0 and 1, in μB | Bader charges likewise", "nearest_atoms": ["C1 | 1.30 0.18 0.71 | 0.14 0.01 0.03 | 0.32 0.00 | -2.58 -2.90", "C2 | -1.30 -0.18 -0.71 | -0.14 -0.01 -0.03 | 0.32 0.00 | -2.58 -2.90", "Si1 | -1.33 -1.17 0.77 | -0.01 0.02 -0.04 | 0.03 0.00 | 3.13 3.12", "Si2 | 1.33 1.17 -0.77 | 0.02 -0.02 0.04 | 0.03 0.00 | 3.13 3.12", "Si3 | -1.57 1.58 -0.72 | -0.01 -0.04 -0.01 | 0.04 0.00 | 3.14 3.13", "Si4 | 1.57 -1.58 0.72 | 0.01 0.04 0.01 | 0.04 0.00 | 3.14 3.13", "Si5 | -1.35 -1.16 -2.20 | -0.04 0.01 0.02 | 0.04 0.00 | 3.13 3.12", "Si6 | 1.35 1.16 2.20 | 0.04 -0.01 -0.02 | 0.04 0.00 | 3.13 3.12", "N1 | 2.77 2.19 2.19 | 0.00 0.05 0.02 | 0.01 0.00 | -2.39 -2.40"]}, "curves_in_HSE06": {"columns": "x | Q in u½Å | the cell's energy in eV above its own minimum, of C_N–C_N(-1) | of C_N–C_N(-2). Brackets mark a point that the curve leaves out, as one charge's electrons are changing their state there or before it, and a dash one that wasn't obtained.", "points": ["-2.30 | -2.80 | 2.597 | 5.493", "-1.69 | -2.06 | 1.402 | 3.676", "-1.12 | -1.36 | 0.604 | 2.262", "-0.55 | -0.67 | 0.144 | 1.199", "0.00 | 0.00 | 0.000 | 0.496", "0.25 | 0.30 | 0.029 | 0.277", "0.50 | 0.61 | 0.116 | 0.122", "0.75 | 0.91 | 0.260 | 0.030", "1.00 | 1.22 | 0.457 | 0.000", "1.54 | 1.87 | 1.056 | 0.136", "2.75 | 3.34 | (3.161) | 1.390", "3.41 | 4.15 | (4.611) | 2.588"]}, "host_crystal": {"primitive_cell_Å": ["0.0000 0.0000 -2.9061", "3.8027 -6.5865 0.0000", "-7.6055 0.0000 0.0000"], "supercell_matrix": [[0, 2, 1], [0, 1, -1], [-4, -1, 0]], "nearest_image_Å": 13.2, "means_over_directions_in_r²SCAN": {"optical_permittivity": 4.02, "static_permittivity": 7.75, "mean_longitudinal_optical_phonon_meV": 130}, "masses_of_one_band_and_valley_in_HSE06": {"electron": {"density_of_states": 0.71, "harmonic_mean": 0.47}, "hole": {"density_of_states": 1.0, "harmonic_mean": 0.96}}}, "notes_on_the_results": {"notes_with_values_in_HSE06_unless_they_name_another_method": ["C_N–C_N(-1) is never the lowest charge (a negative U), by at least 0.56 eV: 0 and -2 are equal at 3.38 eV from the valence band's edge, though their lowest states and its own aren't all on one kind of site.", "In the search for starts this pair at -2 lay above its separated parts at every Fermi level, so there it isn't bound, and would last only while they can't move.", "When the lowest C_N–C_N(-1) was given an electron, it relaxed to a state 0.83 eV above the lowest C_N–C_N(-2), which lies on site 2 of N's 2 kinds (3 Si at a mean 1.74 Å in the crystal) and site 2 of N's 2 kinds (3 Si at a mean 1.74 Å in the crystal).", "In HISS the carrier moves to other atoms on the way to the valence band, and the curves follow it. Its first orbital might give a lower barrier."]}, "run_times": ["HSE06 relaxation and search for lower electronic states in our DFT code, 4 runs (168 atoms): 16 to 23 s each on one H100.", "HSE06 in our DFT code: both charges' relaxations, the points of both curves, and the searches for lower electronic states (168 atoms): 154 s on one H100.", "HSE06 relaxation of the perfect supercell, and band edges in the primitive cell, in our DFT code (168 atoms): 27 s on one H200.", "HSE06 electron–phonon couplings with the band edges in our DFT code (168 atoms): 101 s on one H100.", "DD-r²SCAN in our DFT code: both charges' relaxations, the points of both curves, and the searches for lower electronic states (168 atoms): 223 s on one H100.", "DD-r²SCAN relaxation of the perfect supercell, and band edges in the primitive cell, in our DFT code (168 atoms): 17 s on one H200.", "HISS in our DFT code: both charges' relaxations, the points of both curves, and the searches for lower electronic states (168 atoms): 179 s on one H100.", "HISS relaxation of the perfect supercell, and band edges in the primitive cell, in our DFT code (168 atoms): 37 s on one H200.", "r²SCAN in our DFT code: both charges' relaxations, the points of both curves, and the searches for lower electronic states (168 atoms): 490 s on 32 vCPUs (AMD EPYC 9755).", "r²SCAN relaxation of the perfect supercell, and band edges in the primitive cell, in our DFT code (168 atoms): 12 s on 32 vCPUs (AMD EPYC)."]}